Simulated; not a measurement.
{"formula": "NdOs4P12", "space_group": "Im-3", "property": "plasma frequency and Fermi velocity", "method": {"name": "r²SCAN", "program": "Our DFT code and BoltzTraP2 26.3.1", "known_error": "In our tests on 28 metals, its plasma frequencies missed the measured ones by 13% in the median and were mostly too high, most of all in the magnets Fe and FeSn, at 1.7 and 2.6 times the measured."}, "notes": ["BoltzTraP2 interpolated the bands from 57 irreducible k-points. The sums over the Fermi surface are at 300 K, without spin–orbit coupling. The plasma frequency is Drude's, unscreened. All electrons are taken to have one mean free path λ, which isn't calculated. Correlations that make electrons heavier are left out.", "The remaining notes are on the crystal's structure and ground state.", "Nd is calculated as trivalent, with its 4f electrons held in the core, so their moment and levels are left out. Its PAW file is pslibrary's, regenerated with an added f projector that was set by agreement with VASP.", "The ground state's values with spin–orbit coupling are our DFT code's without it, plus the changes that VASP finds in r²SCAN, since our DFT code can't add it with our PAW files that hold 4f electrons in the core."], "structure": {"cell": {"a": 8.099}, "sites": [["Nd", "2a", 0, 0, 0], ["Os", "8c", 0.25, 0.25, 0.25], ["P", "24g", 0, 0.1431, 0.357]], "relaxed_in": "r²SCAN", "starting_structure": "a calculated one from the Materials Project"}, "values": {"plasma_frequency_eV": 1.7, "rms_fermi_velocity_1e5_m_per_s": 2.42, "resistivity_times_mean_free_path_1e-16_ohm_m2": 45.5}, "ground_state": {"method": "r²SCAN", "program": "our DFT code", "energy_above_hull_meV_per_atom": 15, "magnetic_order_without_4f_moments": "none"}, "notes_on_the_results": {"notes": ["On their own k-mesh, these sums have 0.29 states per eV and atom at the Fermi level."]}, "run_times": {"this_property": ["Our DFT code, r²SCAN single point with band energies (17 atoms, 6×6×6 k-mesh, bands at 23 k-points): 13 s on 4 vCPUs (AMD EPYC).", "Our DFT code, r²SCAN single point with band energies, 2 runs (17 atoms, 6×6×6 k-mesh): 9 s (bands at 57 k-points) and 24 s (bands at 320 k-points) on 16 vCPUs (AMD EPYC).", "BoltzTraP2, band interpolation and Boltzmann transport, 2 runs (17 atoms, 6 bands): 3 s (23 irreducible k-points) and 4 s (57 irreducible k-points) on 4 vCPUs (AMD EPYC).", "Together these used 10 vCPU-minutes."]}}